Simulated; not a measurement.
{"material": "amorphous SiO₂/largely crystalline HfO₂ with an oxide layer of 75% Zr and 25% Ce", "family": "dipole layers between amorphous silica and largely crystalline hafnia", "design": {"dopant": "Ce", "codopant": "Zr", "share": 75}, "added_cations_1e14_per_cm2": {"Ce": 1.81, "Zr": 5.44}, "method": "Learned potentials made this structure. NEP89 quenched the two films, and PET-MAD relaxed them, and then, with every mass set to 25 u, melted the middle of the stack at 5000 K, held it at 3200 K for 4.5 ps, cooled it to 1400 K in 9 ps and then to 100 K, and relaxed it. r²SCAN at 500 eV (PAW, Γ point, dipole correction) then relaxed it for up to 12 steps, towards 0.12 eV/Å. Atoms tagged 0 stayed where the potentials put them, and those tagged 2 moved as one body. The undoped stacks' and crystalline oxides' values were calculated beforehand in the DFT code, with the same PAW files. A threshold shift is the vacuum step of a blank, which is the same stack with a layer of HfO₂, less this stack's.", "check_against_measurements": "This method missed its check: for six elements, differences between mean shifts were 0.32 V off, where 0.25 was allowed and predicting no change gives 0.44. That supports a large change's direction, and not its size. The other quantities are unchecked. No measured shift was compared for Ce. No measured shift was compared for Zr.", "limits": "There is no silicon channel, gate metal or fixed charge, and the layer was put at the interface by hand. The potentials have no explicit long-range electrostatics. PET-MAD's energies favour large dipoles more than r²SCAN's do, so it probably exaggerates differences between layers. The slab's free faces can set its gap. The melt's height is fixed by an assumed volume for each oxide, which the added thickness mostly repeats.", "note": "This is one small glass. Its step scatters from glass to glass by 0.6 to 1.2 V, depending on the layer, so only the mean of many is a prediction. A state's shares are as the DFT code divides it among the atoms, and another division would give other shares.", "zero_of_the_shifts": "The blank only adds HfO₂ to HfO₂, which should shift nothing, yet its vacuum step lies 0.26 ± 0.05 V from that of the stack with no layer, for an unknown cause. So the zero of these shifts is unsure by about that much, and those from the blank were mostly more negative than the measured ones.", "threshold_shift_of_all_cells_V": {"mean": -0.289, "standard_error": 0.06, "cells": 124, "mean_from_the_stack_with_no_layer": -0.02}, "r2SCAN": {"vacuum_step_hafnia_less_silica_eV": -1.62, "slab_gap_eV": 1.733, "highest_filled_state_shares": {"Si": 0.0, "O": 0.93, "Hf": 0.02, "Zr": 0.02, "Ce": 0.02}, "lowest_empty_state_shares": {"Si": 0.0, "O": 0.04, "Hf": 0.0, "Zr": 0.0, "Ce": 0.95}, "threshold_shift_V": -0.401, "largest_force_left_eV_per_angstrom": 0.119, "dopants": {"Ce": {"effective_coordination_number": 6.0, "oxygen_bond_angstrom": 2.293, "share_of_its_oxygens_on_Si": 0.33, "share_of_its_oxygens_on_Hf": 0.58}, "Zr": {"effective_coordination_number": 4.99, "oxygen_bond_angstrom": 2.076, "share_of_its_oxygens_on_Si": 0.3, "share_of_its_oxygens_on_Hf": 0.56}}, "Si_O_Si_bridges": 43, "oxygens_on_one_Si": 10, "O_O_bonds": 0}, "structure_from_the_learned_potentials": {"cell_angstrom": [10.5, 10.5, 29.0], "elements": "Si O O Si O O Si O O O O O O O O O O O Si Si O Si O O O O Si Si O O Si O O Si Si O Si O Si Si O O O O Si Si O O O O O O O Si Si O O O Si Si Si O O Si O O O Si O O O Si O Hf Hf O Hf O O O Hf O O Hf O O O O O O Hf Hf Hf O O O O Hf O Hf Hf O O Hf Hf O O Hf O Hf Hf O Hf O Hf O Hf O O O O O Hf O O Hf O O O Hf O O O O O O O O O O O Hf O Hf Zr O O O Ce O O Zr O O O O Ce O O O O Zr Zr Zr O O Zr O", "tags": "110110010111001001101111011001000100010100000111100100100011011010001010111222122112212221121211222211121221122221121111221122121121211221221112111111111111111111111111", "positions_angstrom": [[2.269, 0.099, 10.516], [3.289, 6.614, 9.76], [6.627, 9.704, 5.297], [9.594, 3.723, 11.986], [0.436, 9.06, 13.319], [6.718, 4.893, 7.491], [4.509, 2.993, 8.204], [5.896, 2.888, 9.0], [7.6, 8.615, 7.589], [0.484, 3.772, 12.853], [6.614, 6.083, 11.88], [5.945, 2.356, 14.057], [5.556, 5.339, 5.154], [1.045, 4.351, 5.814], [3.719, 10.088, 9.881], [8.348, 3.036, 8.154], [1.243, 9.675, 5.428], [7.46, 4.416, 10.167], [2.163, 6.842, 10.941], [0.204, 8.68, 6.204], [0.758, 7.113, 10.067], [7.513, 1.892, 13.691], [7.983, 1.695, 15.264], [1.651, 1.421, 9.901], [4.457, 6.346, 7.273], [8.43, 2.98, 12.857], [6.675, 7.219, 13.013], [7.862, 9.688, 6.374], [9.864, 2.401, 6.117], [1.879, 3.811, 10.598], [4.021, 10.445, 8.313], [7.293, 3.114, 5.706], [2.915, 6.08, 5.18], [0.916, 2.832, 9.768], [3.371, 5.82, 8.336], [4.822, 3.277, 6.624], [7.117, 3.914, 8.734], [9.206, 8.942, 9.752], [1.555, 5.878, 6.07], [7.834, 5.789, 10.877], [3.652, 4.265, 8.753], [3.831, 10.454, 5.193], [1.917, 5.953, 7.651], [3.85, 1.557, 8.403], [6.113, 4.17, 6.152], [1.983, 4.064, 12.205], [6.628, 9.289, 10.061], [2.826, 9.394, 14.293], [7.559, 0.496, 12.893], [1.891, 1.73, 6.046], [5.171, 9.845, 7.332], [2.18, 5.688, 12.108], [8.015, 0.734, 6.862], [0.844, 2.901, 6.551], [1.992, 9.237, 12.903], [9.223, 9.119, 5.696], [2.683, 10.059, 7.478], [0.941, 3.118, 8.164], [0.22, 8.534, 9.401], [7.744, 8.466, 9.24], [2.395, 0.167, 5.991], [2.536, 8.123, 11.866], [1.939, 1.302, 15.08], [8.362, 2.306, 6.683], [3.058, 3.126, 12.976], [4.749, 7.971, 5.274], [0.517, 7.113, 5.813], [4.431, 6.442, 5.659], [7.822, 6.88, 9.678], [0.293, 8.938, 7.811], [9.976, 2.952, 10.565], [5.069, 9.499, 5.733], [2.599, 2.431, 17.973], [6.618, 2.203, 19.739], [1.262, 2.189, 19.738], [3.74, 9.212, 22.027], [4.857, 7.463, 22.316], [6.222, 0.46, 23.788], [7.716, 9.155, 18.07], [3.738, 5.717, 22.028], [4.855, 0.462, 22.313], [5.158, 3.929, 20.245], [5.302, 7.37, 16.552], [7.521, 9.206, 23.417], [3.74, 2.214, 22.025], [7.668, 0.489, 19.742], [8.99, 5.709, 22.028], [6.266, 2.206, 21.83], [8.665, 0.456, 23.838], [9.168, 5.306, 11.702], [9.036, 7.487, 18.442], [2.272, 9.21, 23.42], [1.328, 5.87, 19.78], [3.416, 3.964, 23.84], [7.641, 7.443, 19.908], [6.174, 4.27, 16.11], [8.665, 3.954, 23.837], [4.855, 3.965, 22.313], [8.67, 7.458, 23.844], [7.517, 2.205, 23.414], [3.897, 0.597, 18.233], [7.82, 2.396, 17.853], [4.777, 0.449, 12.596], [2.27, 2.212, 23.416], [4.034, 7.342, 18.104], [0.974, 3.963, 23.79], [8.992, 9.206, 22.027], [1.286, 9.34, 19.689], [7.881, 8.306, 12.673], [10.109, 7.458, 22.319], [10.105, 3.957, 22.314], [1.021, 9.201, 21.836], [7.52, 5.707, 23.417], [2.494, 7.589, 16.747], [6.381, 9.233, 19.677], [3.421, 7.465, 23.846], [3.871, 3.973, 18.682], [10.4, 7.42, 20.235], [5.155, 0.535, 20.107], [2.525, 0.554, 19.843], [6.268, 9.204, 21.832], [6.228, 7.458, 23.79], [6.58, 5.668, 19.787], [7.916, 5.606, 18.089], [6.224, 3.961, 23.788], [2.269, 5.713, 23.419], [4.823, 9.303, 18.291], [1.016, 2.206, 21.832], [2.242, 10.073, 17.595], [6.272, 2.364, 16.178], [6.268, 5.708, 21.831], [10.284, 4.159, 16.485], [1.018, 5.706, 21.834], [10.395, 3.966, 19.996], [2.435, 3.944, 20.087], [3.416, 0.464, 23.838], [8.989, 2.205, 22.024], [5.19, 5.553, 18.308], [0.978, 7.457, 23.795], [0.974, 0.462, 23.789], [0.03, 2.144, 18.038], [9.216, 3.949, 18.297], [7.716, 3.921, 19.925], [10.106, 0.457, 22.314], [1.573, 9.251, 15.866], [8.566, 7.372, 16.414], [10.077, 9.928, 15.867], [1.155, 9.545, 10.161], [9.241, 8.362, 14.504], [10.392, 9.03, 18.27], [4.557, 1.204, 16.015], [6.238, 9.781, 12.001], [2.263, 0.19, 12.144], [5.141, 7.441, 20.1], [2.421, 7.642, 19.609], [2.644, 5.537, 18.145], [9.066, 0.327, 17.904], [0.531, 7.327, 15.268], [7.192, 6.558, 14.377], [0.049, 5.977, 18.177], [10.459, 0.495, 20.133], [1.31, 2.691, 16.28], [6.762, 6.17, 16.295], [3.819, 1.472, 13.943], [5.41, 8.192, 12.945], [2.309, 4.294, 15.77], [1.26, 5.86, 16.426], [5.221, 2.339, 18.196]]}, "structure_after_r2SCAN": {"cell_angstrom": [10.5, 10.5, 29.0], "elements": "Si O O Si O O Si O O O O O O O O O O O Si Si O Si O O O O Si Si O O Si O O Si Si O Si O Si Si O O O O Si Si O O O O O O O Si Si O O O Si Si Si O O Si O O O Si O O O Si O Hf Hf O Hf O O O Hf O O Hf O O O O O O Hf Hf Hf O O O O Hf O Hf Hf O O Hf Hf O O Hf O Hf Hf O Hf O Hf O Hf O O O O O Hf O O Hf O O O Hf O O O O O O O O O O O Hf O Hf Zr O O O Ce O O Zr O O O O Ce O O O O Zr Zr Zr O O Zr O", "tags": "110110010111001001101111011001000100010100000111100100100011011010001010111222122112212221121211222211121221122221121111221122121121211221221112111111111111111111111111", "positions_angstrom": [[2.366, 0.404, 10.465], [3.332, 6.716, 9.721], [6.627, 9.704, 5.297], [9.738, 3.894, 11.95], [0.501, 9.506, 12.968], [6.718, 4.893, 7.491], [4.509, 2.993, 8.204], [5.891, 2.901, 9.027], [7.6, 8.615, 7.589], [0.612, 4.051, 12.843], [6.731, 6.273, 11.823], [6.135, 2.783, 13.904], [5.556, 5.339, 5.154], [1.045, 4.351, 5.814], [3.727, 10.144, 9.882], [8.348, 3.036, 8.154], [1.243, 9.675, 5.428], [7.457, 4.53, 10.128], [2.29, 7.153, 10.921], [0.204, 8.68, 6.204], [0.879, 7.515, 10.14], [7.656, 2.152, 13.715], [8.062, 2.184, 15.321], [2.052, 1.904, 10.07], [4.457, 6.346, 7.273], [8.62, 3.123, 12.83], [6.853, 7.524, 12.819], [7.862, 9.688, 6.374], [9.864, 2.401, 6.117], [1.744, 4.331, 10.506], [4.021, 10.445, 8.313], [7.293, 3.114, 5.706], [2.915, 6.08, 5.18], [1.019, 3.08, 9.773], [3.371, 5.82, 8.336], [4.822, 3.277, 6.624], [7.117, 3.914, 8.734], [9.213, 9.18, 9.738], [1.555, 5.878, 6.07], [7.908, 5.902, 10.796], [3.652, 4.265, 8.753], [3.831, 10.454, 5.193], [1.917, 5.953, 7.651], [3.85, 1.557, 8.403], [6.113, 4.17, 6.152], [2.054, 4.441, 12.115], [6.65, 9.464, 9.989], [2.862, 9.918, 14.215], [7.72, 0.63, 13.149], [1.891, 1.73, 6.046], [5.171, 9.845, 7.332], [2.279, 6.052, 12.138], [8.015, 0.734, 6.862], [0.844, 2.901, 6.551], [2.109, 9.601, 12.814], [9.223, 9.119, 5.696], [2.683, 10.059, 7.478], [0.941, 3.118, 8.164], [0.254, 8.852, 9.424], [7.788, 8.598, 9.228], [2.395, 0.167, 5.991], [2.691, 8.464, 11.811], [2.082, 1.907, 14.997], [8.362, 2.306, 6.683], [3.188, 3.495, 12.789], [4.749, 7.971, 5.274], [0.517, 7.113, 5.813], [4.431, 6.442, 5.659], [7.931, 7.019, 9.641], [0.293, 8.938, 7.811], [10.095, 3.02, 10.595], [5.069, 9.499, 5.733], [2.803, 3.391, 17.665], [6.878, 3.213, 19.439], [1.494, 3.146, 19.426], [4.022, 10.215, 21.711], [5.14, 8.467, 22.0], [6.505, 1.464, 23.472], [7.942, 10.148, 17.752], [4.021, 6.72, 21.712], [5.137, 1.466, 21.998], [5.424, 4.934, 19.917], [5.477, 8.325, 16.193], [7.803, 10.209, 23.101], [4.022, 3.218, 21.71], [7.913, 1.499, 19.37], [9.273, 6.713, 21.712], [6.549, 3.21, 21.514], [8.947, 1.46, 23.523], [9.266, 5.426, 11.574], [9.262, 8.468, 18.053], [2.554, 10.214, 23.105], [1.58, 6.866, 19.463], [3.698, 4.968, 23.524], [7.915, 8.42, 19.558], [6.139, 5.081, 15.819], [8.947, 4.958, 23.522], [5.137, 4.968, 21.998], [8.952, 8.462, 23.529], [7.8, 3.209, 23.098], [4.114, 1.526, 18.021], [8.004, 3.45, 17.552], [4.976, 0.82, 12.523], [2.552, 3.216, 23.1], [4.265, 8.337, 17.787], [1.256, 4.966, 23.474], [9.274, 10.209, 21.711], [1.488, 10.307, 19.36], [7.993, 8.623, 12.355], [10.391, 8.461, 22.003], [10.387, 4.961, 21.999], [1.303, 10.204, 21.521], [7.802, 6.71, 23.101], [2.66, 8.517, 16.537], [6.649, 10.216, 19.371], [3.704, 8.468, 23.531], [4.101, 4.936, 18.371], [10.666, 8.457, 19.894], [5.422, 1.507, 19.819], [2.77, 1.554, 19.618], [6.55, 10.208, 21.517], [6.51, 8.462, 23.474], [6.837, 6.653, 19.487], [8.143, 6.532, 17.777], [6.506, 4.964, 23.472], [2.552, 6.716, 23.104], [5.084, 10.26, 18.008], [1.299, 3.21, 21.516], [2.459, 10.955, 17.469], [6.359, 3.205, 15.986], [6.55, 6.711, 21.516], [10.535, 5.084, 16.198], [1.3, 6.71, 21.518], [10.662, 4.936, 19.682], [2.706, 4.916, 19.783], [3.698, 1.467, 23.522], [9.272, 3.209, 21.708], [5.441, 6.549, 17.988], [1.26, 8.461, 23.479], [1.256, 1.466, 23.473], [0.236, 3.074, 17.709], [9.471, 4.919, 18.002], [7.992, 4.914, 19.67], [10.388, 1.46, 21.999], [1.604, 10.184, 15.788], [8.572, 8.341, 16.11], [10.15, 10.872, 15.482], [1.084, 10.084, 10.008], [9.271, 9.232, 14.203], [10.647, 9.988, 17.822], [4.662, 1.975, 15.877], [6.36, 10.074, 11.906], [2.436, 0.522, 12.072], [5.417, 8.418, 19.798], [2.677, 8.606, 19.318], [2.877, 6.47, 17.824], [9.207, 1.332, 17.446], [0.584, 8.266, 15.199], [7.432, 7.008, 14.206], [0.268, 6.931, 17.874], [10.707, 1.462, 19.818], [1.531, 3.585, 15.957], [6.842, 6.985, 16.094], [3.952, 1.895, 13.802], [5.553, 8.481, 12.784], [2.509, 5.16, 15.397], [1.51, 6.788, 16.135], [5.417, 3.272, 17.935]]}, "run_times": ["melt and quench of 2 cells with the learned potential PET-MAD, 64 runs (168 atoms): 2,177 to 7,781 s each on 4 vCPUs (AMD EPYC, Intel Xeon).", "r²SCAN relaxation, 128 runs (168 atoms): 385 to 3,536 s each on 16 vCPUs (AMD EPYC, Intel Xeon).", "HSE06 single point, 4 runs (168 atoms): 550 to 2,776 s each on 16 vCPUs (AMD EPYC, Intel Xeon)."]}